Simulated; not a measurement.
{"formula": "BaZnOS", "space_group": "Cmcm", "property": "infrared spectrum", "method": {"name": "r²SCAN, from the harmonic vibrations at Γ and the Born charges", "program": "dft", "known_error": "In our tests of r²SCAN on 200 measured infrared and Raman lines of 41 crystals, half of the frequencies were within 1.6% and nine in ten within 7%, soft ones worst, but no intensity was compared with a measurement."}, "notes": ["By symmetry, the optical modes are 3Ag + 3B1g + 3B3g, seen in Raman spectra alone; 4B1u + 4B2u + 3B3u, seen in infrared spectra alone; and Au, seen in neither.", "The lines are at their harmonic, transverse frequencies. Stability away from Γ wasn't calculated. Only some are described one by one, mostly the strongest. Intensities are areas, averaged over directions and for a mole of the formula as it's written. A relative one has the largest as 100, and is null where symmetry forbids the line. Brackets give the direction of the field that is absorbed. Only the main shares of the kinetic energy are given. A line with no motion named may still stretch bonds.", "The remaining notes are on the crystal's structure and ground state.", "The gap in r²SCAN is typically 20 to 30% too narrow, by our tests."], "caution": "Some of these results are doubtful; see the notes after them.", "structure": {"cell": {"a": 3.955, "b": 12.904, "c": 6.125}, "sites": [["Ba", "4c", 0, 0.3926, 0.25], ["Zn", "4c", 0, 0.0971, 0.25], ["O", "4a", 0, 0, 0], ["S", "4c", 0, 0.6918, 0.25]], "relaxed_in": "r²SCAN", "starting_structure": "a measured one from the Crystallography Open Database"}, "values": {"infrared_active_lines": 11, "strongest_line_cm-1": 197, "its_intensity_km_per_mol": 419, "total_intensity_km_per_mol": 1983, "highest_polar_longitudinal_frequency_cm-1": 634, "lines": [{"frequency_cm-1": 69, "symmetry": "B1g", "relative_intensity": null, "raman_active": true, "kinetic_energy": "Ba 97%"}, {"frequency_cm-1": 111, "symmetry": "B3u (∥ a)", "relative_intensity": 18, "raman_active": false, "kinetic_energy": "Ba 45%, Zn 36%"}, {"frequency_cm-1": 129, "symmetry": "B2u (∥ b)", "relative_intensity": 25, "raman_active": false, "kinetic_energy": "Ba 45%, Zn 33%, S 16%"}, {"frequency_cm-1": 171, "symmetry": "B1u (∥ c)", "relative_intensity": 67, "raman_active": false, "kinetic_energy": "S 51%, O 27%, Zn 19%"}, {"frequency_cm-1": 197, "symmetry": "B3u (∥ a)", "relative_intensity": 100, "raman_active": false, "kinetic_energy": "O 82%, Zn 17%"}, {"frequency_cm-1": 245, "symmetry": "B2u (∥ b)", "relative_intensity": 65, "raman_active": false, "kinetic_energy": "S 54%, Zn 37%"}, {"frequency_cm-1": 294, "symmetry": "B3u (∥ a)", "relative_intensity": 34, "raman_active": false, "kinetic_energy": "S 72%, Zn 21%"}, {"frequency_cm-1": 310, "symmetry": "B2u (∥ b)", "relative_intensity": 19, "raman_active": false, "kinetic_energy": "O 84%, S 16%"}, {"frequency_cm-1": 490, "symmetry": "B1u (∥ c)", "relative_intensity": 86, "raman_active": false, "kinetic_energy": "O 93%", "motion": "stretches Zn–O"}, {"frequency_cm-1": 608, "symmetry": "B2u (∥ b)", "relative_intensity": 45, "raman_active": false, "kinetic_energy": "O 95%", "motion": "stretches Zn–O"}], "all_absorbing_lines_cm-1": [93, 111, 129, 143, 171, 197, 245, 294, 310, 490, 608], "their_relative_intensities": [13, 18, 25, 2, 67, 100, 65, 34, 19, 86, 45]}, "ground_state": {"method": "r²SCAN", "program": "dft", "energy_above_hull_meV_per_atom": 0, "magnetic_order": "none"}, "notes_on_the_results": {"notes": ["The second strongest line, at 490 cm⁻¹, is 86% as strong as the strongest, so a small error could make them change places.", "The Born charges, as means over directions and each element's atoms, are 2.71 for Ba, 1.99 for Zn, −2.53 for O and −2.16 for S."]}, "run_times": {"this_property": ["r²SCAN DFPT Γ-point phonons, permittivity and Born charges with their ground state (8 atoms, 120 k-points, 480-point k-mesh for the field's response in a reduced basis): 3.2 min on 16 vCPUs (Intel Xeon)."]}}